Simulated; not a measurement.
{"formula": "Ni2TiGa", "space_group": "Fm-3m", "property": "relaxed structure and ground state", "method": {"name": "PBEsol", "program": "VASP 6.6.1", "in_general": "The crystal is relaxed with density functional theory in VASP, a plane-wave PAW code, using PBEsol, a GGA functional, with spin. DFT starts from a learned potential's guess (PET-MAD or PET-OMat) where that lies near the starting structure, and from the starting structure too where the guess goes far. A few collinear magnetic orders are tried wherever a moment survives, and the relaxation keeps the starting symmetry unless such an order lowers it. All this is at 0 K, for perfectly ordered crystals, without zero-point energy, spin–orbit coupling, a Hubbard U or long-range dispersion forces. VASP gives the energies, forces and stresses, and our own optimiser moves the atoms and the cell, with the stress corrected for the finite cutoff."}, "values": {"volume_Å3_per_atom": 12.28, "density_g_per_cm3": 7.94, "formation_energy_eV_per_atom": -0.578, "band_gap_eV": 0.0, "magnetic_order": "none"}, "structure": {"cell": {"a": 5.814}, "sites": [["Ni", "8c", 0.25, 0.25, 0.25], ["Ti", "4a", 0, 0, 0], ["Ga", "4b", 0.5, 0.5, 0.5]], "relaxed_in": "PBEsol", "starting_structure": "a measured one from the Crystallography Open Database", "before_relaxation": {"space_group": "Fm-3m", "cell": {"a": 5.88}, "sites": [["Ni", "8c", 0.25, 0.25, 0.25], ["Ti", "4a", 0, 0, 0], ["Ga", "4b", 0.5, 0.5, 0.5]]}}, "measured": ["Measured at an unlisted temperature: a = 5.880 Å (Dopovidi Akademii Nauk Ukrains'koi RSR, page 1329, 1962; COD 1522461). The relaxed volume is 3.3% smaller."], "notes_on_the_results": {"notes": ["Relaxed Ni₂TiGa: space group Fm-3m, 4 atoms in the primitive cell, 12.28 Å³ per atom, 7.94 g/cm³", "Neighbours: Ni has 4 Ti at 2.52 Å, 4 Ga at 2.52 Å and 6 Ni at 2.91 Å. Ti has 8 Ni at 2.52 Å and 6 Ga at 2.91 Å. Ga has 8 Ni at 2.52 Å and 6 Ti at 2.91 Å.", "Formation energy: −0.578 eV per atom, from ferromagnetic fcc Ni (space group Fm-3m), ω-Ti (space group P6/mmm; PBEsol puts this form 14 meV per atom lower than hcp Ti) and α-Ga (space group Cmce).", "Magnetism: no moments. No lower state came from starting with parallel or opposed spins.", "Band gap (PBEsol): none, so it is a metal. The density of states at the Fermi level, averaged over about 0.1 eV, is 0.88 per eV per atom."]}, "run_times": {"this_calculation": ["VASP, PBEsol single point, 8 runs (light settings): from 9 s (4 atoms, 8×8×8 k-mesh) to 71 s (8 atoms, 256 k-points, spin-polarised) on 16 vCPUs, summing to 5.7 min.", "The learned potential PET-OMat, finite-difference Hessian to precondition DFT's relaxation, 2 runs (4 atoms): 7 s each on 4 vCPUs (Intel Xeon).", "VASP, PBEsol relaxation, 2 runs (4 atoms): 19 s (7×7×7 k-mesh, 2 steps) and 89 s (13×13×13 k-mesh, 3 steps) on 16 vCPUs.", "VASP, PBEsol single point with band energies (4 atoms, 1,024 k-points, bands at 96 k-points): 24 s on 16 vCPUs (Intel Xeon).", "Together these used 2.1 vCPU-hours."]}}